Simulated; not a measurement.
{"series": "On LiF(100), TiL₄ hands one L to one Li atom, and leaves with one of the surface's halogen atoms", "what_changes": "the ligand L", "about": "These values are gathered from the members' own records, and the series may have further members that aren't given here. A pair of members is compared in the methods that have both. The methods disagree on it if two put it in opposite orders, each by more than any stated margin, and it's otherwise too close to tell if one is within that margin. Signs are counted likewise. A percentage is null where the mean size is within the margin. Agreement between methods doesn't show that they're right.", "quantities": [{"quantity": "the largest rise on the whole way from the reactants to the products, any desorption included, in eV", "methods_and_checks": ["A model of a step in thermal atomic layer etching. Materials and reagents are varied systematically, so this pair needn't be a known or workable etch. A star marks what is bound to the surface. Each gas is the one written molecule, though some would condense or form dimers, as those of Al and Ga do strongly. Plane-wave PAW DFT on slabs in the DFT code, with no zero-point terms. A learned potential proposed the structures, r²SCAN+rVV10 converged them, and any other method is a single point on those. This sort missed our check against the temperatures at which chlorosilanes begin to exchange Cl for F on fluoride powders, which tests only an order. Over 14 cases, the path's highest point over the free reagent in r²SCAN+rVV10 put 16 of 22 like pairs (73%) in the measured order, where the mark was 75% and chance gives 50%. No other reagent or sort of surface was tested. Si(CH₃)₄, which doesn't react, lay above SiCl₄ on 5 of the 5 fluorides that have both values, where the mark was 5 of 6. No single step's measured barrier was found. RPBE has no dispersion term, so can put a state that dispersion binds, as it does a large adsorbed molecule, far too high. The methods' agreement is therefore also counted without it. A search with twice the effort and another seed led DFT to a highest saddle or a product over 0.1 eV lower in 8 of 28 repeated cases (by up to 1.19 eV), and to another sort of outcome in 3. On bare oxides alone, it found a lower one in 4 of 7. "], "members": [{"member": "Br", "note": "F* + TiBr₄ → Br* + TiFBr₃. Ti goes to a bridging F of the same Li atom. In r²SCAN+rVV10 this path's own products lie 0.5 eV above the saddle. Only a part of the step has a saddle, so this path may rise further.", "r²SCAN+rVV10": 0.64, "HSE06-D3(BJ)": 0.9, "rev-vdW-DF2": 0.57, "RPBE": 0.6, "ωB97M-V": 0.54}, {"member": "Cl", "note": "F* + TiCl₄ → Cl* + TiFCl₃. Ti goes to a bridging F of the same Li atom. Another pose relaxed to a reacted state, so there may be an easier way. In r²SCAN+rVV10 this path's own products lie 0.5 eV above the saddle. Only a part of the step has a saddle, so this path may rise further. Its own record lists a doubt.", "r²SCAN+rVV10": 0.68, "HSE06-D3(BJ)": 0.86, "rev-vdW-DF2": 0.54, "RPBE": 0.47, "ωB97M-V": 0.58}, {"member": "NMe₂", "note": "F* + Ti(NMe₂)₄ → NMe₂* + TiF(NMe₂)₃. NMe₂ is dimethylamide. Ti goes to a bridging F of the same Li atom. The Ti–F bond is already made at the path's start, and its forming may have a barrier. In r²SCAN+rVV10 this path's own products lie 0.3 eV above the saddle. No path was converged up to one of its minima, so a higher saddle may lie there. Its own record lists a doubt.", "r²SCAN+rVV10": 2.28, "HSE06-D3(BJ)": 2.54, "rev-vdW-DF2": 2.06, "RPBE": 3.33}], "agreement": {"margin": 0.03, "all methods but RPBE": {"on_each_member's_sign": {"agree": 3, "disagree": 0}, "on_each_pair's_order": {"agree": 2, "disagree": 1}}, "all methods": {"on_each_member's_sign": {"agree": 3, "disagree": 0}, "on_each_pair's_order": {"agree": 2, "disagree": 1}}, "HSE06-D3(BJ) against r²SCAN+rVV10": {"on_each_member's_sign": {"agree": 3, "disagree": 0}, "on_each_pair's_order": {"agree": 2, "disagree": 1}, "mean_difference": 0.233, "mean_absolute_difference_as_percent_of_the_mean_size": 19.4, "mean_absolute_difference_in_changes_between_members_as_percent_of_their_mean_size": 4.9}, "rev-vdW-DF2 against r²SCAN+rVV10": {"on_each_member's_sign": {"agree": 3, "disagree": 0}, "on_each_pair's_order": {"agree": 2, "disagree": 0, "too_close_to_tell": 1}, "mean_difference": -0.143, "mean_absolute_difference_as_percent_of_the_mean_size": 11.9, "mean_absolute_difference_in_changes_between_members_as_percent_of_their_mean_size": 9.1}, "ωB97M-V against r²SCAN+rVV10": {"on_each_member's_sign": {"agree": 2, "disagree": 0}, "on_each_pair's_order": {"agree": 1, "disagree": 0}, "mean_difference": -0.1, "mean_absolute_difference_as_percent_of_the_mean_size": 15.2, "mean_absolute_difference_in_changes_between_members_as_percent_of_their_mean_size": 0.0}, "RPBE against r²SCAN+rVV10": {"on_each_member's_sign": {"agree": 3, "disagree": 0}, "on_each_pair's_order": {"agree": 2, "disagree": 1}, "mean_difference": 0.267, "mean_absolute_difference_as_percent_of_the_mean_size": 36.1, "mean_absolute_difference_in_changes_between_members_as_percent_of_their_mean_size": 76.8}}}, {"quantity": "the adsorption energy, in eV", "methods_and_checks": ["A model of a step in thermal atomic layer etching. Materials and reagents are varied systematically, so this pair needn't be a known or workable etch. A star marks what is bound to the surface. Each gas is the one written molecule, though some would condense or form dimers, as those of Al and Ga do strongly. Plane-wave PAW DFT on slabs in the DFT code, with no zero-point terms. A learned potential proposed the structures, r²SCAN+rVV10 converged them, and any other method is a single point on those. This sort missed our check against the temperatures at which chlorosilanes begin to exchange Cl for F on fluoride powders, which tests only an order. Over 14 cases, the path's highest point over the free reagent in r²SCAN+rVV10 put 16 of 22 like pairs (73%) in the measured order, where the mark was 75% and chance gives 50%. No other reagent or sort of surface was tested. Si(CH₃)₄, which doesn't react, lay above SiCl₄ on 5 of the 5 fluorides that have both values, where the mark was 5 of 6. No single step's measured barrier was found. RPBE has no dispersion term, so can put a state that dispersion binds, as it does a large adsorbed molecule, far too high. The methods' agreement is therefore also counted without it. A search with twice the effort and another seed led DFT to a highest saddle or a product over 0.1 eV lower in 8 of 28 repeated cases (by up to 1.19 eV), and to another sort of outcome in 3. On bare oxides alone, it found a lower one in 4 of 7. "], "members": [{"member": "Br", "note": "F* + TiBr₄ → Br* + TiFBr₃. The gas is bound as an adduct, by its Ti to the surface's F.", "r²SCAN+rVV10": -0.49, "HSE06-D3(BJ)": -0.92, "rev-vdW-DF2": -0.28, "RPBE": 0.52, "ωB97M-V": -0.49}, {"member": "Cl", "note": "F* + TiCl₄ → Cl* + TiFCl₃. The gas is bound as an adduct, by its Ti to the surface's F. Its own record lists a doubt.", "r²SCAN+rVV10": -0.6, "HSE06-D3(BJ)": -0.9, "rev-vdW-DF2": -0.38, "RPBE": 0.39, "ωB97M-V": -0.56}, {"member": "NMe₂", "note": "F* + Ti(NMe₂)₄ → NMe₂* + TiF(NMe₂)₃. NMe₂ is dimethylamide. Its own record lists a doubt.", "r²SCAN+rVV10": -0.59, "HSE06-D3(BJ)": -0.95, "rev-vdW-DF2": -0.39, "RPBE": 0.8}], "agreement": {"margin": 0.03, "all methods but RPBE": {"on_each_member's_sign": {"agree": 3, "disagree": 0}, "on_each_pair's_order": {"agree": 0, "disagree": 0, "too_close_to_tell": 3}}, "all methods": {"on_each_member's_sign": {"agree": 0, "disagree": 3}, "on_each_pair's_order": {"agree": 0, "disagree": 2, "too_close_to_tell": 1}}, "HSE06-D3(BJ) against r²SCAN+rVV10": {"on_each_member's_sign": {"agree": 3, "disagree": 0}, "on_each_pair's_order": {"agree": 0, "disagree": 0, "too_close_to_tell": 3}, "mean_difference": -0.363, "mean_absolute_difference_as_percent_of_the_mean_size": 64.9, "mean_absolute_difference_in_changes_between_members_as_percent_of_their_mean_size": 118.2}, "rev-vdW-DF2 against r²SCAN+rVV10": {"on_each_member's_sign": {"agree": 3, "disagree": 0}, "on_each_pair's_order": {"agree": 2, "disagree": 0, "too_close_to_tell": 1}, "mean_difference": 0.21, "mean_absolute_difference_as_percent_of_the_mean_size": 37.5, "mean_absolute_difference_in_changes_between_members_as_percent_of_their_mean_size": 18.2}, "ωB97M-V against r²SCAN+rVV10": {"on_each_member's_sign": {"agree": 2, "disagree": 0}, "on_each_pair's_order": {"agree": 1, "disagree": 0}, "mean_difference": 0.02, "mean_absolute_difference_as_percent_of_the_mean_size": 3.7, "mean_absolute_difference_in_changes_between_members_as_percent_of_their_mean_size": 36.4}, "RPBE against r²SCAN+rVV10": {"on_each_member's_sign": {"agree": 0, "disagree": 3}, "on_each_pair's_order": {"agree": 1, "disagree": 1, "too_close_to_tell": 1}, "mean_difference": 1.13, "mean_absolute_difference_as_percent_of_the_mean_size": 201.8, "mean_absolute_difference_in_changes_between_members_as_percent_of_their_mean_size": 363.6}}}, {"quantity": "the reaction energy, in eV", "methods_and_checks": ["A model of a step in thermal atomic layer etching. Materials and reagents are varied systematically, so this pair needn't be a known or workable etch. A star marks what is bound to the surface. Each gas is the one written molecule, though some would condense or form dimers, as those of Al and Ga do strongly. Plane-wave PAW DFT on slabs in the DFT code, with no zero-point terms. A learned potential proposed the structures, r²SCAN+rVV10 converged them, and any other method is a single point on those. This sort missed our check against the temperatures at which chlorosilanes begin to exchange Cl for F on fluoride powders, which tests only an order. Over 14 cases, the path's highest point over the free reagent in r²SCAN+rVV10 put 16 of 22 like pairs (73%) in the measured order, where the mark was 75% and chance gives 50%. No other reagent or sort of surface was tested. Si(CH₃)₄, which doesn't react, lay above SiCl₄ on 5 of the 5 fluorides that have both values, where the mark was 5 of 6. No single step's measured barrier was found. RPBE has no dispersion term, so can put a state that dispersion binds, as it does a large adsorbed molecule, far too high. The methods' agreement is therefore also counted without it. A search with twice the effort and another seed led DFT to a highest saddle or a product over 0.1 eV lower in 8 of 28 repeated cases (by up to 1.19 eV), and to another sort of outcome in 3. On bare oxides alone, it found a lower one in 4 of 7. "], "members": [{"member": "Br", "note": "F* + TiBr₄ → Br* + TiFBr₃.", "r²SCAN+rVV10": 0.15, "HSE06-D3(BJ)": -0.02, "rev-vdW-DF2": 0.24, "RPBE": 0.26, "ωB97M-V": 0.06}, {"member": "Cl", "note": "F* + TiCl₄ → Cl* + TiFCl₃. Its own record lists a doubt.", "r²SCAN+rVV10": 0.08, "HSE06-D3(BJ)": -0.05, "rev-vdW-DF2": 0.16, "RPBE": 0.2, "ωB97M-V": 0.02}, {"member": "NMe₂", "note": "F* + Ti(NMe₂)₄ → NMe₂* + TiF(NMe₂)₃. NMe₂ is dimethylamide. Its own record lists a doubt.", "r²SCAN+rVV10": 1.69, "HSE06-D3(BJ)": 1.59, "rev-vdW-DF2": 1.68, "RPBE": 1.71}], "agreement": {"margin": 0.03, "all methods but RPBE": {"on_each_member's_sign": {"agree": 1, "disagree": 1, "too_close_to_tell": 1}, "on_each_pair's_order": {"agree": 2, "disagree": 0, "too_close_to_tell": 1}}, "all methods": {"on_each_member's_sign": {"agree": 1, "disagree": 1, "too_close_to_tell": 1}, "on_each_pair's_order": {"agree": 2, "disagree": 0, "too_close_to_tell": 1}}, "HSE06-D3(BJ) against r²SCAN+rVV10": {"on_each_member's_sign": {"agree": 1, "disagree": 1, "too_close_to_tell": 1}, "on_each_pair's_order": {"agree": 2, "disagree": 0, "too_close_to_tell": 1}, "mean_difference": -0.133, "mean_absolute_difference_as_percent_of_the_mean_size": 20.8, "mean_absolute_difference_in_changes_between_members_as_percent_of_their_mean_size": 4.3}, "rev-vdW-DF2 against r²SCAN+rVV10": {"on_each_member's_sign": {"agree": 3, "disagree": 0}, "on_each_pair's_order": {"agree": 3, "disagree": 0}, "mean_difference": 0.0533, "mean_absolute_difference_as_percent_of_the_mean_size": 9.4, "mean_absolute_difference_in_changes_between_members_as_percent_of_their_mean_size": 6.2}, "ωB97M-V against r²SCAN+rVV10": {"on_each_member's_sign": {"agree": 1, "disagree": 0, "too_close_to_tell": 1}, "on_each_pair's_order": {"agree": 1, "disagree": 0}, "mean_difference": -0.075, "mean_absolute_difference_as_percent_of_the_mean_size": 65.2, "mean_absolute_difference_in_changes_between_members_as_percent_of_their_mean_size": 42.9}, "RPBE against r²SCAN+rVV10": {"on_each_member's_sign": {"agree": 3, "disagree": 0}, "on_each_pair's_order": {"agree": 3, "disagree": 0}, "mean_difference": 0.0833, "mean_absolute_difference_as_percent_of_the_mean_size": 13.0, "mean_absolute_difference_in_changes_between_members_as_percent_of_their_mean_size": 6.2}}}]}